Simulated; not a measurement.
{"series": "Core levels after adsorption of trimethylsilyl compounds, Me3SiX, on bare Rh(111)", "what_changes": "the group X", "about": "These values are gathered from the members' own records, and the series may have further members that aren't given here. A pair of members is compared in the methods that have both. The methods disagree on it if two put it in opposite orders, each by more than any stated margin, and it's otherwise too close to tell if one is within that margin. Signs are counted likewise. A percentage is null where the mean size is within the margin. Agreement between methods doesn't show that they're right.", "quantities": [{"quantity": "Si 2p3/2 binding energy from the Fermi level, in eV", "methods_and_checks": ["Plane-wave PAW DFT in VASP 6.6.1, as the difference of total energies with and without a core hole, corrected on a surface for the hole's periodic images. Each functional takes the same structure, which r²SCAN+rVV10 in our DFT code relaxed, mostly from a learned potential's proposal. Each element's binding energies are tied to one measured line, so the functionals' agreement on their size shows little, and it's their changes between members that test them. The runs have a frozen core, and on our test molecules r²SCAN's 2p shifts of Al, Si, P and S were on average 6 to 7% larger than all-electron PySCF's, by up to 0.6 eV, and some metals' were off by as large a share or more. A small shift whose initial- and final-state parts nearly cancel can be off by a larger one. A member with unlike atoms of an element gives the sort that its note names. Unless the quantity names an element, that atom can be of another element from one member to the next, as the one that binds comes first. Outside metals each face has its own zero, its vacuum level, so a change of binding energy between faces includes that of their potentials, and spectra wouldn't show it as it stands. Members can differ in their site and coverage, and their own records have the known errors."], "members": [{"member": "SiMe4", "note": "2p3/2 of Si in SiMe4, bonded to 4 C; its own record has a doubt; its sort is unchecked against measurements. With a hole in every cell the work function is under 2 eV, so the species probably draws too many electrons.", "r²SCAN": 99.92, "RPBE": 99.91, "PBEsol": 99.78}, {"member": "SiMe3Cl", "note": "2p3/2 of Si in SiMe3Cl, bonded to 3 C and Cl; its sort is unchecked against measurements", "r²SCAN": 101.24, "RPBE": 101.12, "PBEsol": 101.01}, {"member": "SiMe3(OH)", "note": "2p3/2 of Si in SiMe3(OH), bonded to O and 3 C; its own record has a doubt; its sort is unchecked against measurements. With a hole in every cell the work function is under 2 eV, so the species probably draws too many electrons.", "r²SCAN": 101.13, "RPBE": 101.07, "PBEsol": 100.92}, {"member": "SiMe3(OMe)", "note": "2p3/2 of Si in SiMe3(OMe), bonded to O and 3 C; its own record has a doubt; its sort is unchecked against measurements. With a hole in every cell the work function is under 2 eV, so the species probably draws too many electrons.", "r²SCAN": 101.11, "RPBE": 101.05, "PBEsol": 100.91}, {"member": "SiMe3(NMe2)", "note": "2p3/2 of Si in SiMe3(NMe2), bonded to N and 3 C; its own record has a doubt; its sort is unchecked against measurements. With a hole in every cell the work function is under 2 eV, so the species probably draws too many electrons.", "r²SCAN": 101.03, "RPBE": 100.98, "PBEsol": 100.86}, {"member": "SiMe3(NHSiMe3)", "note": "2p3/2 of Si in SiMe3(NHSiMe3), bonded to N and 3 C; its sort is unchecked against measurements", "r²SCAN": 100.28, "RPBE": 100.25, "PBEsol": 100.11}], "agreement": {"margin": 0.1, "all methods": {"on_each_member's_sign": {"agree": 6, "disagree": 0}, "on_each_pair's_order": {"agree": 10, "disagree": 0, "too_close_to_tell": 5}}, "RPBE against r²SCAN": {"on_each_member's_sign": {"agree": 6, "disagree": 0}, "on_each_pair's_order": {"agree": 10, "disagree": 0, "too_close_to_tell": 5}, "mean_difference": -0.055, "mean_absolute_difference_as_percent_of_the_mean_size": 0.1, "mean_absolute_difference_in_changes_between_members_as_percent_of_their_mean_size": 7.0}, "PBEsol against r²SCAN": {"on_each_member's_sign": {"agree": 6, "disagree": 0}, "on_each_pair's_order": {"agree": 10, "disagree": 0, "too_close_to_tell": 5}, "mean_difference": -0.187, "mean_absolute_difference_as_percent_of_the_mean_size": 0.2, "mean_absolute_difference_in_changes_between_members_as_percent_of_their_mean_size": 6.5}}}, {"quantity": "shift of the named atom's line from the free molecule's, in eV", "methods_and_checks": ["Plane-wave PAW DFT in VASP 6.6.1, as the difference of total energies with and without a core hole, corrected on a surface for the hole's periodic images. Each functional takes the same structure, which r²SCAN+rVV10 in our DFT code relaxed, mostly from a learned potential's proposal. Each element's binding energies are tied to one measured line, so the functionals' agreement on their size shows little, and it's their changes between members that test them. The runs have a frozen core, and on our test molecules r²SCAN's 2p shifts of Al, Si, P and S were on average 6 to 7% larger than all-electron PySCF's, by up to 0.6 eV, and some metals' were off by as large a share or more. A small shift whose initial- and final-state parts nearly cancel can be off by a larger one. A member with unlike atoms of an element gives the sort that its note names. Unless the quantity names an element, that atom can be of another element from one member to the next, as the one that binds comes first. Outside metals each face has its own zero, its vacuum level, so a change of binding energy between faces includes that of their potentials, and spectra wouldn't show it as it stands. Members can differ in their site and coverage, and their own records have the known errors."], "members": [{"member": "SiMe4", "note": "2p3/2 of Si in SiMe4, bonded to 4 C; counted from free SiMe4's Si bonded to 4 C; its own record has a doubt; its sort is unchecked against measurements. With a hole in every cell the work function is under 2 eV, so the species probably draws too many electrons.", "r²SCAN": -0.65, "RPBE": -0.77, "PBEsol": -0.67}, {"member": "SiMe3Cl", "note": "2p3/2 of Si in SiMe3Cl, bonded to 3 C and Cl; counted from free SiMe3Cl's Si bonded to 3 C and Cl; its sort is unchecked against measurements", "r²SCAN": -0.54, "RPBE": -0.72, "PBEsol": -0.6}, {"member": "SiMe3(OH)", "note": "2p3/2 of Si in SiMe3(OH), bonded to O and 3 C; counted from free SiMe3(OH)'s Si bonded to O and 3 C; its own record has a doubt; its sort is unchecked against measurements. With a hole in every cell the work function is under 2 eV, so the species probably draws too many electrons.", "r²SCAN": -0.2, "RPBE": -0.35, "PBEsol": -0.25}, {"member": "SiMe3(OMe)", "note": "2p3/2 of Si in SiMe3(OMe), bonded to O and 3 C; counted from free SiMe3(OMe)'s Si bonded to O and 3 C; its own record has a doubt; its sort is unchecked against measurements. With a hole in every cell the work function is under 2 eV, so the species probably draws too many electrons.", "r²SCAN": -0.07, "RPBE": -0.21, "PBEsol": -0.11}, {"member": "SiMe3(NMe2)", "note": "2p3/2 of Si in SiMe3(NMe2), bonded to N and 3 C; counted from free SiMe3(NMe2)'s Si bonded to N and 3 C; its own record has a doubt; its sort is unchecked against measurements. With a hole in every cell the work function is under 2 eV, so the species probably draws too many electrons.", "r²SCAN": 0.31, "RPBE": 0.16, "PBEsol": 0.29}, {"member": "SiMe3(NHSiMe3)", "note": "2p3/2 of Si in SiMe3(NHSiMe3), bonded to N and 3 C; counted from free SiMe3(NHSiMe3)'s Si bonded to N and 3 C; its sort is unchecked against measurements", "r²SCAN": -0.47, "RPBE": -0.59, "PBEsol": -0.49}], "agreement": {"margin": 0.1, "all methods": {"on_each_member's_sign": {"agree": 5, "disagree": 0, "too_close_to_tell": 1}, "on_each_pair's_order": {"agree": 13, "disagree": 0, "too_close_to_tell": 2}}, "RPBE against r²SCAN": {"on_each_member's_sign": {"agree": 5, "disagree": 0, "too_close_to_tell": 1}, "on_each_pair's_order": {"agree": 13, "disagree": 0, "too_close_to_tell": 2}, "mean_difference": -0.143, "mean_absolute_difference_as_percent_of_the_mean_size": 38.4, "mean_absolute_difference_in_changes_between_members_as_percent_of_their_mean_size": 6.2}, "PBEsol against r²SCAN": {"on_each_member's_sign": {"agree": 5, "disagree": 0, "too_close_to_tell": 1}, "on_each_pair's_order": {"agree": 13, "disagree": 0, "too_close_to_tell": 2}, "mean_difference": -0.035, "mean_absolute_difference_as_percent_of_the_mean_size": 9.4, "mean_absolute_difference_in_changes_between_members_as_percent_of_their_mean_size": 4.8}}}, {"quantity": "C 1s binding energy from the Fermi level, in eV", "methods_and_checks": ["Plane-wave PAW DFT in VASP 6.6.1, as the difference of total energies with and without a core hole, corrected on a surface for the hole's periodic images. Each functional takes the same structure, which r²SCAN+rVV10 in our DFT code relaxed, mostly from a learned potential's proposal. Each element's binding energies are tied to one measured line, so the functionals' agreement on their size shows little, and it's their changes between members that test them. The runs have a frozen core, and on our test molecules r²SCAN's 2p shifts of Al, Si, P and S were on average 6 to 7% larger than all-electron PySCF's, by up to 0.6 eV, and some metals' were off by as large a share or more. A small shift whose initial- and final-state parts nearly cancel can be off by a larger one. A member with unlike atoms of an element gives the sort that its note names. Unless the quantity names an element, that atom can be of another element from one member to the next, as the one that binds comes first. Outside metals each face has its own zero, its vacuum level, so a change of binding energy between faces includes that of their potentials, and spectra wouldn't show it as it stands. Members can differ in their site and coverage, and their own records have the known errors."], "members": [{"member": "SiMe4", "note": "1s of C in SiMe4, bonded to 3 H and Si; the mean of 3 at 284.51 and 1 at 283.30 in r²SCAN; its own record has a doubt; its sort is unchecked against measurements. With a hole in every cell the work function is under 2 eV, so the species probably draws too many electrons.", "r²SCAN": 284.21, "RPBE": 284.21, "PBEsol": 284.07}, {"member": "SiMe3Cl", "note": "1s of C in SiMe3Cl, bonded to 3 H and Si; its own record has a doubt; its sort is unchecked against measurements. With a hole in every cell the work function is under 2 eV, so the species probably draws too many electrons.", "r²SCAN": 284.08, "RPBE": 284.11, "PBEsol": 283.97}, {"member": "SiMe3(OH)", "note": "1s of C in SiMe3(OH), bonded to 3 H and Si; its sort is unchecked against measurements", "r²SCAN": 283.93, "RPBE": 283.95, "PBEsol": 283.81}, {"member": "SiMe3(OMe)", "note": "1s of C in SiMe3(OMe), bonded to 3 H and O; its sort is unchecked against measurements", "r²SCAN": 285.98, "RPBE": 285.89, "PBEsol": 285.76}, {"member": "SiMe3(NMe2)", "note": "1s of C in SiMe3(NMe2), bonded to 3 H and N; its sort is unchecked against measurements", "r²SCAN": 285.41, "RPBE": 285.35, "PBEsol": 285.24}, {"member": "SiMe3(NHSiMe3)", "note": "1s of C in SiMe3(NHSiMe3), bonded to 3 H and Si; the mean of 5 at 283.74 and 1 at 283.31 in r²SCAN; its sort is unchecked against measurements", "r²SCAN": 283.67, "RPBE": 283.71, "PBEsol": 283.58}], "agreement": {"margin": 0.1, "all methods": {"on_each_member's_sign": {"agree": 6, "disagree": 0}, "on_each_pair's_order": {"agree": 14, "disagree": 0, "too_close_to_tell": 1}}, "RPBE against r²SCAN": {"on_each_member's_sign": {"agree": 6, "disagree": 0}, "on_each_pair's_order": {"agree": 14, "disagree": 0, "too_close_to_tell": 1}, "mean_difference": -0.01, "mean_absolute_difference_as_percent_of_the_mean_size": 0.0, "mean_absolute_difference_in_changes_between_members_as_percent_of_their_mean_size": 5.8}, "PBEsol against r²SCAN": {"on_each_member's_sign": {"agree": 6, "disagree": 0}, "on_each_pair's_order": {"agree": 14, "disagree": 0, "too_close_to_tell": 1}, "mean_difference": -0.142, "mean_absolute_difference_as_percent_of_the_mean_size": 0.0, "mean_absolute_difference_in_changes_between_members_as_percent_of_their_mean_size": 5.3}}}, {"quantity": "shift from the substrate's own line, of a surface atom that the species has changed, in eV", "methods_and_checks": ["Plane-wave PAW DFT in VASP 6.6.1, as the difference of total energies with and without a core hole, corrected on a surface for the hole's periodic images. Each functional takes the same structure, which r²SCAN+rVV10 in our DFT code relaxed, mostly from a learned potential's proposal. Each element's binding energies are tied to one measured line, so the functionals' agreement on their size shows little, and it's their changes between members that test them. The runs have a frozen core, and on our test molecules r²SCAN's 2p shifts of Al, Si, P and S were on average 6 to 7% larger than all-electron PySCF's, by up to 0.6 eV, and some metals' were off by as large a share or more. A small shift whose initial- and final-state parts nearly cancel can be off by a larger one. A member with unlike atoms of an element gives the sort that its note names. Unless the quantity names an element, that atom can be of another element from one member to the next, as the one that binds comes first. Outside metals each face has its own zero, its vacuum level, so a change of binding energy between faces includes that of their potentials, and spectra wouldn't show it as it stands. Members can differ in their site and coverage, and their own records have the known errors."], "members": [{"member": "SiMe4", "note": "3d5/2 of surface Rh bonded to H and 9 Rh; its sort is unchecked against measurements", "r²SCAN": -0.37, "RPBE": -0.39, "PBEsol": -0.37}, {"member": "SiMe3Cl", "note": "3d5/2 of surface Rh bonded to 9 Rh, and to Cl of the species; its sort is unchecked against measurements", "r²SCAN": -0.3, "RPBE": -0.32, "PBEsol": -0.3}, {"member": "SiMe3(OH)", "note": "3d5/2 of surface Rh bonded to 9 Rh, and to O of the species; its sort is unchecked against measurements", "r²SCAN": -0.2, "RPBE": -0.24, "PBEsol": -0.22}, {"member": "SiMe3(OMe)", "note": "3d5/2 of surface Rh bonded to 9 Rh, and to O of the species; its sort is unchecked against measurements", "r²SCAN": -0.3, "RPBE": -0.34, "PBEsol": -0.31}, {"member": "SiMe3(NMe2)", "note": "3d5/2 of surface Rh bonded to 9 Rh, and to N of the species; its sort is unchecked against measurements", "r²SCAN": -0.19, "RPBE": -0.23, "PBEsol": -0.22}, {"member": "SiMe3(NHSiMe3)", "note": "3d5/2 of surface Rh bonded to H and 9 Rh; its sort is unchecked against measurements", "r²SCAN": -0.34, "RPBE": -0.36, "PBEsol": -0.34}], "agreement": {"margin": 0.1, "all methods": {"on_each_member's_sign": {"agree": 6, "disagree": 0}, "on_each_pair's_order": {"agree": 4, "disagree": 0, "too_close_to_tell": 11}}, "RPBE against r²SCAN": {"on_each_member's_sign": {"agree": 6, "disagree": 0}, "on_each_pair's_order": {"agree": 5, "disagree": 0, "too_close_to_tell": 10}, "mean_difference": -0.03, "mean_absolute_difference_as_percent_of_the_mean_size": 10.6, "mean_absolute_difference_in_changes_between_members_as_percent_of_their_mean_size": null}, "PBEsol against r²SCAN": {"on_each_member's_sign": {"agree": 6, "disagree": 0}, "on_each_pair's_order": {"agree": 4, "disagree": 0, "too_close_to_tell": 11}, "mean_difference": -0.01, "mean_absolute_difference_as_percent_of_the_mean_size": 3.5, "mean_absolute_difference_in_changes_between_members_as_percent_of_their_mean_size": null}}}, {"quantity": "O 1s binding energy from the Fermi level, in eV", "methods_and_checks": ["Plane-wave PAW DFT in VASP 6.6.1, as the difference of total energies with and without a core hole, corrected on a surface for the hole's periodic images. Each functional takes the same structure, which r²SCAN+rVV10 in our DFT code relaxed, mostly from a learned potential's proposal. Each element's binding energies are tied to one measured line, so the functionals' agreement on their size shows little, and it's their changes between members that test them. The runs have a frozen core, and on our test molecules r²SCAN's 2p shifts of Al, Si, P and S were on average 6 to 7% larger than all-electron PySCF's, by up to 0.6 eV, and some metals' were off by as large a share or more. A small shift whose initial- and final-state parts nearly cancel can be off by a larger one. A member with unlike atoms of an element gives the sort that its note names. Unless the quantity names an element, that atom can be of another element from one member to the next, as the one that binds comes first. Outside metals each face has its own zero, its vacuum level, so a change of binding energy between faces includes that of their potentials, and spectra wouldn't show it as it stands. Members can differ in their site and coverage, and their own records have the known errors."], "members": [{"member": "SiMe3(OH)", "note": "1s of O in SiMe3(OH), bonded to H and Si, and to Rh of the surface; its sort is unchecked against measurements", "r²SCAN": 532.32, "RPBE": 532.23, "PBEsol": 532.22}, {"member": "SiMe3(OMe)", "note": "1s of O in SiMe3(OMe), bonded to C and Si, and to Rh of the surface; its sort is unchecked against measurements", "r²SCAN": 532.27, "RPBE": 532.2, "PBEsol": 532.22}], "agreement": {"margin": 0.1, "all methods": {"on_each_member's_sign": {"agree": 2, "disagree": 0}, "on_each_pair's_order": {"agree": 0, "disagree": 0, "too_close_to_tell": 1}}, "RPBE against r²SCAN": {"on_each_member's_sign": {"agree": 2, "disagree": 0}, "on_each_pair's_order": {"agree": 0, "disagree": 0, "too_close_to_tell": 1}, "mean_difference": -0.08, "mean_absolute_difference_as_percent_of_the_mean_size": 0.0, "mean_absolute_difference_in_changes_between_members_as_percent_of_their_mean_size": null}, "PBEsol against r²SCAN": {"on_each_member's_sign": {"agree": 2, "disagree": 0}, "on_each_pair's_order": {"agree": 0, "disagree": 0, "too_close_to_tell": 1}, "mean_difference": -0.075, "mean_absolute_difference_as_percent_of_the_mean_size": 0.0, "mean_absolute_difference_in_changes_between_members_as_percent_of_their_mean_size": null}}}, {"quantity": "N 1s binding energy from the Fermi level, in eV", "methods_and_checks": ["Plane-wave PAW DFT in VASP 6.6.1, as the difference of total energies with and without a core hole, corrected on a surface for the hole's periodic images. Each functional takes the same structure, which r²SCAN+rVV10 in our DFT code relaxed, mostly from a learned potential's proposal. Each element's binding energies are tied to one measured line, so the functionals' agreement on their size shows little, and it's their changes between members that test them. The runs have a frozen core, and on our test molecules r²SCAN's 2p shifts of Al, Si, P and S were on average 6 to 7% larger than all-electron PySCF's, by up to 0.6 eV, and some metals' were off by as large a share or more. A small shift whose initial- and final-state parts nearly cancel can be off by a larger one. A member with unlike atoms of an element gives the sort that its note names. Unless the quantity names an element, that atom can be of another element from one member to the next, as the one that binds comes first. Outside metals each face has its own zero, its vacuum level, so a change of binding energy between faces includes that of their potentials, and spectra wouldn't show it as it stands. Members can differ in their site and coverage, and their own records have the known errors."], "members": [{"member": "SiMe3(NMe2)", "note": "1s of N in SiMe3(NMe2), bonded to 2 C and Si, and to Rh of the surface; its sort is unchecked against measurements", "r²SCAN": 399.26, "RPBE": 399.26, "PBEsol": 399.31}, {"member": "SiMe3(NHSiMe3)", "note": "1s of N in SiMe3(NHSiMe3), bonded to H and 2 Si; its sort is unchecked against measurements", "r²SCAN": 397.26, "RPBE": 397.23, "PBEsol": 397.2}], "agreement": {"margin": 0.1, "all methods": {"on_each_member's_sign": {"agree": 2, "disagree": 0}, "on_each_pair's_order": {"agree": 1, "disagree": 0}}, "RPBE against r²SCAN": {"on_each_member's_sign": {"agree": 2, "disagree": 0}, "on_each_pair's_order": {"agree": 1, "disagree": 0}, "mean_difference": -0.015, "mean_absolute_difference_as_percent_of_the_mean_size": 0.0, "mean_absolute_difference_in_changes_between_members_as_percent_of_their_mean_size": 1.5}, "PBEsol against r²SCAN": {"on_each_member's_sign": {"agree": 2, "disagree": 0}, "on_each_pair's_order": {"agree": 1, "disagree": 0}, "mean_difference": -0.005, "mean_absolute_difference_as_percent_of_the_mean_size": 0.0, "mean_absolute_difference_in_changes_between_members_as_percent_of_their_mean_size": 5.5}}}]}